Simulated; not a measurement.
{"formula": "HfRh2Cu", "space_group": "Fm-3m", "property": "orbital make-up of the electronic states", "method": {"name": "r²SCAN, with Löwdin's projections of the states", "program": "our DFT code", "known_error": "In our tests on 61 crystals, our DFT code and VASP agreed within 0.05 eV on a centre and 1 point on a share nine times in ten, but another choice of orbitals often changes a share by 10 to 60% of itself, and typically moves a centre by 0.1 eV, or by 0.3 for an early metal's d and 0.7 for a metal's p."}, "notes": ["Our DFT code projects the states on free atoms' orbitals, made orthogonal by Löwdin's method, and our own script averages over energy, so counts and shares are approximate.", "A shell's centre is the mean energy of the middle 80% of its filled states, over all its element's atoms, and its marks are the means around their 10% and 90% points. Its count includes its share of the bonds, so a formally empty shell has one too.", "Energies are from the Fermi level, and states are counted down to −12 eV, or −17 for Hf 5d. A shell may have gaps between its marks, so its centre is a mean and needn't be a level. Weight in a distant band can pull a mark far out, and the centre too.", "Densities of states are of both spins, and are converged to about 5%, except beside narrow peaks and in dips. Those at the Fermi level are averaged over about 0.1 eV, so beside a steep edge they take in its tail.", "The rest of the states lies in shells that aren't named, such as most elements' outer s, or in no orbital, as between the atoms. Most metals' empty p shells aren't projected on, so their neighbours' counts and shares take in part of that weight.", "These states are calculated without spin–orbit coupling, which would split Hf 5d."], "structure": {"cell": {"a": 6.189}, "sites": [["Hf", "4a", 0, 0, 0], ["Rh", "8c", 0.25, 0.25, 0.25], ["Cu", "4b", 0.5, 0.5, 0.5]], "relaxed_in": "r²SCAN", "starting_structure": "a calculated one from the Alexandria database"}, "values": {"filled_shells": {"Hf 5d": {"electrons_per_atom": 2.8, "centre_eV": -3.02, "lower_mark_eV": -4.8, "upper_mark_eV": -0.8}, "Rh 4d": {"electrons_per_atom": 8.4, "centre_eV": -2.44, "lower_mark_eV": -4.3, "upper_mark_eV": -0.7}, "Cu 3d": {"electrons_per_atom": 9.7, "centre_eV": -2.14, "lower_mark_eV": -3.7, "upper_mark_eV": -0.8}}, "states_at_the_fermi_level_per_eV_per_atom": 0.7, "mean_states_per_eV_per_atom_in_ranges_from_the_fermi_level": {"−1.5 to 0 eV": 1.66, "−0.3 to 0 eV": 1.13, "0 to 0.3 eV": 0.42, "0 to 1.5 eV": 0.32}, "shares_at_the_fermi_level_percent": {"Rh 4d": 49, "Hf 5d": 20, "Cu 3d": 9, "the rest": 22}, "states_at_the_fermi_level_per_eV_per_atom_of_its_element": {"Hf 5d": 0.55, "Rh 4d": 0.69, "Cu 3d": 0.26}}, "ground_state": {"method": "r²SCAN", "program": "our DFT code", "energy_above_hull_meV_per_atom": 57, "magnetic_order": "none"}, "notes_on_the_results": {"notes": ["Within 1.5 eV of the Fermi level the density of states, per eV and atom and averaged over about 0.1 eV, is highest (3.42) at −1.25 eV. It stays above half of that from −1.43 to −1.02 eV. Within 1.5 eV of the Fermi level it is lowest (0.12) at +0.85 eV.", "The remaining notes are on the crystal's structure and ground state.", "The crystal lies 57 meV per atom above another structure of this formula, one from Alexandria in space group P4/mmm."]}, "run_times": {"this_property": ["Our DFT code, r²SCAN single point with density of states (4 atoms, 10×10×10 k-mesh, 18×18×18 k-mesh for the density of states): 22 s on 4 vCPUs (Intel Xeon)."]}}